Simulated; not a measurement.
{"reaction": "ZnMe(CF3) → ZnMe + CF3", "what": "Loss of CF3 from methyl(trifluoromethyl)zinc as a radical, in the gas", "ligands": {"Me": "methyl", "CF3": "trifluoromethyl"}, "about": "Each species is calculated as one uncharged molecule in vacuum, in its lowest form found, whatever its form in a real solid, liquid or vapour. Molecules are chosen to fill series, and some have never been made.", "series": ["Loss of CF3 from MMe(CF3) as a radical, in the gas", "Loss of X from ZnMeX as a radical, in the gas", "Loss of CF3 from Zn(CF3)Z as a radical, in the gas"], "method": {"program": "Our DFT code, in Gaussian basis sets, with all electrons and scalar relativity (X2C).", "structures": "Shapes, conformers and spins were searched with the learned potential OrbMol-v2. The lowest few of each spin were then relaxed in PBE0-D3(BJ), which also gave the harmonic vibrations. That used x2c-TZVPPall on C and H, and the energies' basis on other atoms.", "energies": "Single points on those structures, each with a search for lower electronic states, in x2c-TZVPPall (quadruple zeta from K on) with added diffuse functions, and with no counterpoise correction. Open shells are unrestricted, and so is a singlet where that lowers it. Each species has the spin that is lowest in ωB97M-V, which is the main method. ωB97M(2) is a double hybrid.", "CCSD(T)": "On restricted Hartree–Fock orbitals, in x2c-TZVPPall, plus MP2's change on going to x2c-QZVPPall with added diffuse functions. Hf to Hg instead have cc-pwCVTZ-PP and cc-pwCVQZ-PP, with core potentials. The valence is correlated, with any shells just under it, and the rest is frozen. It isn't extrapolated to a complete basis.", "ωB97M-V in PySCF": "A repeat in a second code, PySCF, on the same structures, in def2-TZVPPD, which has core potentials beyond Kr and otherwise no relativity.", "thermal_terms": "An ideal gas at 1 bar, of rigid rotors with PBE0-D3(BJ)'s unscaled harmonic vibrations. The entropy of modes under about 100 cm⁻¹ is damped by Grimme's formula. Only one conformer counts, so entropies and free energies of floppy molecules are rough. All the methods share these terms, and the spin–orbit shift.", "charges_and_bond_orders": "Intrinsic charges and spin populations come from our DFT code's own form of intrinsic atomic orbitals, and bond orders are Wiberg–Mayer indices in similar orbitals.", "spin_orbit_coupling": "Only degenerate radicals' first-order lowering is counted, from their PBE0 orbitals, or for a free atom from our DFT code's built-in PBE atom."}, "check_against_measurements": "Bonds like this one missed the check: ωB97M-V puts the first bonds of ZnEt2, CdMe2 and HgMe2 15 to 26% over their measured values, and CCSD(T) is high too. On 36 measured main-group bond enthalpies (nearly all to H, halogens or alkyls, and none of them to Ga or In), ωB97M-V is off by a mean of 10 kJ/mol (3.1%), and passes the marks that were set beforehand.", "check_of_the_search": "Of 139 random reactions that were searched again, with 2.5 times the effort and other random starts, 0 of 263 species and 2 of 32 saddles came out over 4 kJ/mol lower. The largest fall in a barrier was 41 kJ/mol (13%). The reaction enthalpies moved by a mean of 0.1 kJ/mol (0.04%). That leaves out 1 whose repeat hadn't ended.", "products_less_reactants": {"enthalpy_at_298_K_kJ_per_mol": {"ωB97M-V": 317.5, "PBE0-D3(BJ)": 291.6, "r²SCAN-D4": 288.9, "ωB97M(2)": 317.0, "CCSD(T)": 322.5, "ωB97M-V in PySCF": 313.5}, "agreement": "The 6 values agree on its sign. They span 34 kJ/mol, or 11% of ωB97M-V's.", "its_parts_kJ_per_mol": {"ωB97M-V electronic energy": 323.5, "spin–orbit shift": 0.0, "PBE0-D3(BJ) zero-point energy": -6.0, "heating to 298 K": 0.0}, "PBE0-D3(BJ)_entropy_at_298_K_J_per_mol_K": 157, "ωB97M-V_Gibbs_energy_at_1_bar_kJ_per_mol": {"298 K": 271, "500 K": 238, "700 K": 205}, "D3(BJ)_dispersion's_part_of_PBE0's_value_kJ_per_mol": 3.8}, "the_broken_bond_in_PBE0-D3(BJ)": {"ligand": "CF3", "distances_Å": {"Zn–C": 1.982}, "bond_order": 0.46, "relaxed_force_constant_N_per_m": 203, "ligand's_intrinsic_charge_e": -0.62, "ligand's_Bader_charge_e": -0.52, "electronic_energy_to_part_the_unrelaxed_fragments_kJ_per_mol": 332, "their_relaxation_afterwards_kJ_per_mol": {"the rest": -4, "the ligand": -30}}, "ceilings_on_the_rate": {"method": "A rough ceiling, as no path was searched: the equilibrium constant, times the rate at which the two products would rejoin if every collision of hard spheres 5 Å across did so, and at most kT/h. A barrier to rejoining, a change of spin or the need to line up makes the real rate lower, perhaps by powers of ten. It's the forward rate alone, in the high-pressure limit, so a small molecule at a reactor's pressure can be far slower, and a surface far faster. The rates aren't checked against measurements, and an error of 10 kJ/mol changes one 8-fold at 300 °C. The methods share their entropies, whose error can be tenfold too, and isn't in the spread.", "200 °C": {"log10_of_the_rate_per_s": {"ωB97M-V": -16.9, "PBE0-D3(BJ)": -14.1, "r²SCAN-D4": -13.8, "ωB97M(2)": -16.9, "CCSD(T)": -17.5}, "spread_across_methods_in_powers_of_ten": 3.7, "in_ωB97M-V": {"set_by": "the products' parting", "ΔH_kJ_per_mol": 315, "log10_of_the_prefactor_of_exp(−ΔH/RT)_per_s": 17.9}}, "300 °C": {"log10_of_the_rate_per_s": {"ωB97M-V": -10.8, "PBE0-D3(BJ)": -8.4, "r²SCAN-D4": -8.2, "ωB97M(2)": -10.8, "CCSD(T)": -11.3}, "spread_across_methods_in_powers_of_ten": 3.1, "in_ωB97M-V": {"set_by": "the products' parting", "ΔH_kJ_per_mol": 314, "log10_of_the_prefactor_of_exp(−ΔH/RT)_per_s": 17.8}}, "400 °C": {"log10_of_the_rate_per_s": {"ωB97M-V": -6.5, "PBE0-D3(BJ)": -4.5, "r²SCAN-D4": -4.3, "ωB97M(2)": -6.5, "CCSD(T)": -6.9}, "spread_across_methods_in_powers_of_ten": 2.6, "in_ωB97M-V": {"set_by": "the products' parting", "ΔH_kJ_per_mol": 312, "log10_of_the_prefactor_of_exp(−ΔH/RT)_per_s": 17.7}}}, "species": [{"species": "ZnMe(CF3)", "name": "methyl(trifluoromethyl)zinc", "formula": "C2H3F3Zn", "spin": "singlet", "starts_relaxed": {"by the learned potential": 16, "by DFT, until clearly higher": 1}, "in_PBE0-D3(BJ)": {"bonds_to_the_centre": [{"ligand": "Me", "count": 1, "distances_Å": {"Zn–C": 1.913}, "bond_order": 0.59, "relaxed_force_constant_N_per_m": 240, "ligand's_intrinsic_charge_e": -0.55}, {"ligand": "CF3", "count": 1, "distances_Å": {"Zn–C": 1.982}, "bond_order": 0.46, "relaxed_force_constant_N_per_m": 203, "ligand's_intrinsic_charge_e": -0.62}], "angles_degrees": {"C–Zn–C": [180]}, "centre's_charge_e": {"intrinsic": 1.17, "Bader": 0.87}, "dipole_moment_D": 2.93, "highest_filled_level_eV": -8.06, "orbital_gap_eV": 7.4, "zero_point_energy_kJ_per_mol": 127.9, "entropy_at_298_K_J_per_mol_K": 362, "strongest_harmonic_infrared_bands_[cm⁻¹,km/mol]": [[278, 14], [592, 34], [697, 68], [1073, 463], [1183, 217]], "atoms_Å": "Zn 0.000 0.000 0.000; C 0.370 0.416 -1.830; H -0.535 0.752 -2.340; H 0.753 -0.460 -2.357; H 1.116 1.210 -1.903; F 0.578 0.011 2.743; C -0.383 -0.431 1.896; F -1.543 0.113 2.340; F -0.491 -1.762 2.123"}}, {"species": "ZnMe", "name": "methylzinc", "formula": "CH3Zn", "spin": "doublet", "⟨S²⟩_in_ωB97M-V": 0.756, "starts_relaxed": {"by the learned potential": 16, "by DFT, until clearly higher": 3}, "in_PBE0-D3(BJ)": {"bonds_to_the_centre": [{"ligand": "Me", "count": 1, "distances_Å": {"Zn–C": 2.005}, "bond_order": 0.64, "relaxed_force_constant_N_per_m": 138, "ligand's_intrinsic_charge_e": -0.57}], "centre's_charge_e": {"intrinsic": 0.57, "Bader": 0.32}, "centre's_intrinsic_spin_population": 0.57, "dipole_moment_D": 0.25, "highest_filled_level_eV": -5.12, "orbital_gap_eV": 2.98, "zero_point_energy_kJ_per_mol": 89.6, "entropy_at_298_K_J_per_mol_K": 254, "strongest_harmonic_infrared_bands_[cm⁻¹,km/mol]": [[452, 9], [1099, 5], [1432, 8], [3048, 14], [3156, 14]], "atoms_Å": "Zn 0.000 0.000 0.000; C -0.576 1.167 -1.526; H -1.552 1.592 -1.293; H -0.636 0.559 -2.429; H 0.159 1.962 -1.656"}}, {"species": "CF3", "name": "trifluoromethyl radical", "formula": "CF3", "smiles": "F[C](F)F", "spin": "doublet", "⟨S²⟩_in_ωB97M-V": 0.752}], "run_times": ["search over shapes, conformers and spins, with the learned potential OrbMol-v2, 3 runs (4 to 9 atoms): 13 to 21 s each on 4 vCPUs (AMD EPYC, Intel Xeon).", "PBE0-D3(BJ) relaxations and vibrations, in our DFT code, 3 runs (4 to 9 atoms): 25 to 150 s each on 4 vCPUs (AMD EPYC).", "single points in four functionals, with PBE0's charges and bond orders, in our DFT code, 3 runs (4 to 9 atoms): 10 to 105 s each on 4 vCPUs (AMD EPYC).", "CCSD(T) in a triple-zeta basis, and MP2 in a quadruple-zeta one, in our DFT code (9 atoms): 75 s on 16 vCPUs (AMD EPYC).", "CCSD(T) in a triple-zeta basis, and MP2 in a quadruple-zeta one, in our DFT code, 2 runs (4 to 5 atoms): 17 to 20 s each on 4 vCPUs (AMD EPYC).", "PBE0-D3(BJ) single points of the two unrelaxed fragments, in our DFT code (5 atoms): 7 s on 4 vCPUs (AMD EPYC)."]}